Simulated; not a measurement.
{"formula": "CrAs2F", "space_group": "P-1", "property": "altermagnetism and spin splitting", "method": {"name": "r²SCAN", "program": "dft", "known_error": "Its classing of a given order agreed with a second analysis for all 137 antiferromagnets in our tests, so it is as sure as the calculated order and structure."}, "notes": ["In the calculated order, spins are opposed in all of the Cr–Cr pairs at 3.80 Å and in none at 4.34 Å. The real crystal's pattern can be another.", "The remaining notes are on the crystal's structure and ground state.", "The crystal's structure is within 0.1 Å of space group C2/m.", "r²SCAN can give a metal moments that are too large, or that the real one lacks, and can choose the wrong order."], "structure": {"cell": {"a": 3.802, "b": 4.34, "c": 9.171, "alpha": 88.56, "beta": 78.1, "gamma": 82.51}, "sites": [["Cr", "2i", 0.1264, 0.4984, 0.2493], ["As", "2i", 0.2037, 0.1872, 0.4998], ["As", "2i", 0.2068, 0.9979, 0.086], ["F", "2i", 0.3658, 0.5015, 0.7666]], "relaxed_in": "r²SCAN", "starting_structure": "a calculated one from the Alexandria database"}, "values": {"is_altermagnet": false, "largest_spin_moment_within_a_sphere_μB": 2.59}, "ground_state": {"method": "r²SCAN", "program": "dft", "energy_above_hull_meV_per_atom": 185, "magnetic_order": "antiferromagnetic"}, "notes_on_the_results": {"notes": ["It isn't an altermagnet, since a translation takes one spin's atoms to the other's, which makes the two spins' bands the same at every k-point.", "The remaining notes are on the crystal's structure and ground state.", "The crystal's relaxation began in space group I-42d with 8 atoms in the primitive cell, and didn't keep that symmetry."]}}